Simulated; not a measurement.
{"formula": "C3H4BN2Cl3", "space_group": "P-1", "property": "spin–orbit splittings at the band edges", "method": {"name": "r²SCAN with spin–orbit coupling", "program": "dft", "known_error": "In our tests on 11 semiconductors with no atom heavier than tellurium, r²SCAN's split-off energies were typically 5% under the measured ones (in Carrier and Wei, arXiv:cond-mat/0403409), while its gaps are usually too narrow, and its spin splittings have had only one test against measurement (Sakano et al., arXiv:1205.3005)."}, "notes": ["The bands, and so the gap, were made self-consistent with spin–orbit coupling, with no atom moved.", "The crystal has an inversion, which with time reversal keeps every level twofold, so no band's spins are split.", "Coordinates of k are in the reciprocal axes of the conventional cell.", "The remaining notes are on the crystal's structure and ground state.", "In a crystal of molecules, the gap in r²SCAN+rVV10 was typically 35 to 45% narrower than by G₀W₀ in our tests."], "values": {"r²SCAN_gap_without_the_coupling_eV": 4.78, "r²SCAN_gap_with_the_coupling_eV": 4.78, "valence_top_at": "zone-boundary point k = (0, 0, 0.5)", "conduction_bottom_at": "zone-boundary point k = (0.5, 0, 0)", "valence_spin_splitting_meV": 0, "valence_spin_splitting_coefficient_α_eV_Å": 0, "conduction_spin_splitting_meV": 0, "conduction_spin_splitting_coefficient_α_eV_Å": 0}, "structure": {"cell": {"a": 5.986, "b": 7.166, "c": 8.467, "alpha": 84.48, "beta": 80.77, "gamma": 71.25}, "sites": [["C", "2i", 0.0252, 0.1388, 0.3188], ["C", "2i", 0.0538, 0.6624, 0.6693], ["C", "2i", 0.3006, 0.74, 0.7969], ["H", "2i", 0.0198, 0.4324, 0.382], ["H", "2i", 0.1263, 0.0414, 0.7898], ["H", "2i", 0.1768, 0.0269, 0.3588], ["H", "2i", 0.4476, 0.7313, 0.8589], ["B", "2i", 0.402, 0.3688, 0.7608], ["N", "2i", 0.1318, 0.9051, 0.7619], ["N", "2i", 0.2573, 0.5884, 0.7419], ["Cl", "2i", 0.2551, 0.251, 0.9363], ["Cl", "2i", 0.2942, 0.6513, 0.2042], ["Cl", "2i", 0.4097, 0.2437, 0.5769]], "relaxed_in": "r²SCAN+rVV10", "starting_structure": "a measured one from the Crystallography Open Database"}, "ground_state": {"method": "r²SCAN+rVV10", "program": "dft", "energy_above_hull_meV_per_atom": 143, "magnetic_order": "none"}, "notes_on_the_results": {"notes": ["Without the coupling, neither edge is a threefold level that lies clear of the other bands, so no split-off energy is given."]}, "run_times": {"this_property": ["r²SCAN single point (26 atoms, 32 k-points): 13 s on 4 vCPUs (AMD EPYC).", "r²SCAN single point (26 atoms, 140 k-points): 17 s on 16 vCPUs (AMD EPYC).", "r²SCAN single point with band energies, 3 runs (26 atoms, 32 k-points): from 7 s (bands at 31 k-points) to 13 s (bands at 131 k-points) on 16 vCPUs (AMD EPYC), summing to 29 s.", "r²SCAN+SOC single point with band energies (26 atoms, 32 k-points, with a search for the band edges over many further k-points): 16 s on 16 vCPUs (AMD EPYC).", "Together these used 17 vCPU-minutes."]}}